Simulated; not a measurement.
{"material": "amorphous SiO₂/largely crystalline HfO₂ with an oxide layer of Tl, at 3.6×10¹⁴ cations/cm²", "family": "thinner and thicker dipole layers between amorphous silica and largely crystalline hafnia", "design": {"dopant": "Tl", "codopant": null, "share": 50, "cations": 4}, "added_cations_1e14_per_cm2": {"Tl": 3.63}, "method": "Learned potentials made this structure. NEP89 quenched the two films, and PET-MAD relaxed them, and then, with every mass set to 25 u, melted the middle of the stack at 5000 K, held it at 3200 K for 4.5 ps, cooled it to 1400 K in 9 ps and then to 100 K, and relaxed it. r²SCAN at 500 eV (PAW, Γ point, dipole correction) then relaxed it for up to 12 steps, towards 0.12 eV/Å. Atoms tagged 0 stayed where the potentials put them, and those tagged 2 moved as one body. The undoped stacks' and crystalline oxides' values were calculated beforehand in the DFT code, with the same PAW files. A threshold shift is the vacuum step of a blank, which is the same stack with a layer of HfO₂, less this stack's. The blank's layer has as many cations as this one. What HSE06 adds to the blank is taken from a blank with eight. No cell was tested for whether bonds still join the silica to the hafnia.", "check_against_measurements": "At this dose the method failed its check. With La, Al and Y, mean shifts from the blank were 0.165 V off, where predicting no shift gives 0.166, though the three came out in the measured order. From the stack with no layer, which wasn't the check's zero, they were 0.05 V off. The measured values were interpolated or scaled from other doses, and the other elements and quantities are unchecked at this one. No measured shift was compared for Tl.", "limits": "There is no silicon channel, gate metal or fixed charge, and the layer was put at the interface by hand. The potentials have no explicit long-range electrostatics. PET-MAD's energies favour large dipoles more than r²SCAN's do, so it probably exaggerates differences between layers. The slab's free faces can set its gap. The melt's height is fixed by an assumed volume for each oxide, which the added thickness mostly repeats.", "note": "This is one small glass. Its step scatters from glass to glass by 0.6 to 1.2 V, depending on the layer, so only the mean of many is a prediction. A state's shares are as the DFT code divides it among the atoms, and another division would give other shares.", "zero_of_the_shifts": "The blank only adds HfO₂ to HfO₂, which should shift nothing, yet its vacuum step lies 0.21 ± 0.05 V from that of the stack with no layer, for an unknown cause. So the zero of these shifts is unsure by about that much, and those from the blank were mostly more negative than the measured ones.", "threshold_shift_of_all_cells_V": {"mean": -0.675, "standard_error": 0.078, "cells": 127, "mean_from_the_stack_with_no_layer": -0.463}, "r2SCAN": {"vacuum_step_hafnia_less_silica_eV": -0.447, "slab_gap_eV": 3.399, "highest_filled_state_shares": {"O": 0.63, "Si": 0.01, "Hf": 0.03, "Tl": 0.33}, "lowest_empty_state_shares": {"O": 0.33, "Si": 0.01, "Hf": 0.11, "Tl": 0.55}, "threshold_shift_V": -1.473, "largest_force_left_eV_per_angstrom": 0.113, "dopants": {"Tl": {"effective_coordination_number": 2.89, "oxygen_bond_angstrom": 2.567, "share_of_its_oxygens_on_Si": 0.42, "share_of_its_oxygens_on_Hf": 0.67}}, "Si_O_Si_bridges": 46, "oxygens_on_one_Si": 4, "O_O_bonds": 0}, "structure_from_the_learned_potentials": {"cell_angstrom": [10.5, 10.5, 28.0], "elements": "O O O O O O O O Si O Si O O O Si O Si O O Si O Si O O Si Si Si O O O Si O O O Si O Si O O O Si O O O O O O O O Si Si Si Si O Si O O O O Si O O Si O Si O Si O O O Si Si Hf O O Hf Hf O O O O Hf O O O O O Hf O Hf O O O O Hf O O Hf O Hf O Hf O O O O O O Hf O O O O Hf Hf Hf O Hf O O Hf O O O Hf O Hf O O O Hf Hf O O Hf O Hf O O O Hf O Hf O Tl O Tl Tl Tl O", "tags": "001010101101101100101000000111100101010101101000101000101111001110101011212122221212212111121121211212122211222212112122112122122122112111121211111111", "positions_angstrom": [[5.346, 7.885, 5.626], [6.791, 5.822, 6.027], [8.459, 10.255, 10.396], [0.037, 2.566, 6.842], [6.078, 6.316, 11.96], [3.437, 4.273, 8.261], [8.623, 5.444, 12.188], [1.665, 0.792, 5.874], [3.656, 8.945, 11.248], [5.824, 0.246, 9.985], [1.586, 2.216, 6.636], [7.24, 4.958, 9.998], [0.051, 8.961, 10.957], [2.336, 8.826, 7.373], [7.359, 0.683, 9.666], [1.802, 3.2, 10.214], [7.77, 0.373, 6.475], [4.191, 5.452, 6.003], [6.523, 3.862, 12.301], [1.474, 7.513, 7.849], [5.494, 1.547, 12.164], [8.383, 5.905, 6.296], [7.542, 0.557, 8.071], [5.347, 9.317, 7.823], [9.937, 8.491, 6.086], [5.214, 8.133, 8.937], [2.143, 9.734, 6.012], [0.085, 3.687, 12.044], [4.904, 8.623, 12.21], [3.863, 8.324, 9.78], [9.806, 10.362, 11.276], [5.153, 6.782, 8.022], [8.458, 3.424, 8.162], [1.982, 1.955, 12.663], [2.932, 2.97, 9.076], [3.496, 0.058, 11.165], [5.375, 6.476, 6.425], [7.461, 8.349, 12.739], [8.534, 5.994, 7.922], [2.321, 8.242, 11.822], [9.028, 3.075, 6.664], [8.069, 2.032, 13.169], [9.863, 4.961, 9.901], [8.937, 9.77, 6.176], [0.531, 6.39, 11.761], [9.098, 7.178, 5.55], [3.725, 9.862, 5.571], [1.899, 6.135, 7.069], [7.489, 2.092, 10.531], [8.52, 4.809, 9.032], [6.299, 7.911, 11.734], [2.922, 4.879, 6.83], [5.168, 9.394, 6.194], [10.449, 7.977, 7.541], [8.735, 0.807, 14.023], [0.84, 8.941, 5.307], [6.401, 8.075, 10.085], [0.149, 1.204, 10.912], [9.552, 10.406, 12.896], [1.049, 2.478, 11.49], [6.382, 10.398, 5.761], [2.355, 1.893, 8.023], [1.045, 7.698, 10.944], [4.196, 2.316, 9.889], [6.926, 2.328, 12.058], [8.192, 1.866, 5.967], [4.701, 1.09, 10.804], [2.261, 3.598, 6.039], [1.477, 7.264, 9.454], [8.988, 4.465, 5.812], [10.067, 5.102, 11.502], [7.122, 5.167, 11.597], [3.885, 2.422, 22.267], [1.602, 2.199, 16.806], [2.596, 4.176, 22.637], [7.6, 8.548, 14.769], [1.219, 4.174, 21.168], [0.097, 9.425, 20.871], [7.877, 5.918, 20.677], [7.871, 9.419, 20.676], [1.77, 6.284, 16.899], [3.881, 9.422, 22.268], [6.148, 7.457, 15.465], [5.35, 5.923, 20.87], [5.035, 7.672, 22.689], [6.839, 3.98, 18.941], [2.623, 9.423, 20.685], [5.436, 7.83, 17.365], [9.354, 8.077, 15.49], [5.267, 3.896, 17.695], [9.831, 1.075, 15.185], [7.841, 7.671, 22.629], [1.652, 0.704, 18.952], [1.308, 4.331, 14.818], [1.218, 7.675, 21.169], [6.549, 7.895, 18.996], [2.59, 0.673, 22.639], [5.774, 0.614, 17.207], [1.413, 4.243, 18.976], [3.887, 5.922, 22.265], [1.358, 7.685, 19.012], [6.47, 4.174, 21.162], [9.297, 7.884, 18.454], [10.282, 7.675, 22.693], [5.037, 4.173, 22.69], [2.593, 7.676, 22.641], [4.112, 4.118, 19.282], [6.959, 9.419, 16.916], [9.13, 9.422, 22.26], [2.627, 5.926, 20.684], [0.099, 2.425, 20.871], [5.346, 9.425, 20.872], [4.996, 5.836, 17.351], [9.132, 2.424, 22.261], [0.153, 0.895, 17.034], [2.487, 9.27, 18.503], [5.033, 0.674, 22.692], [8.104, 2.426, 18.508], [7.84, 0.675, 22.625], [10.28, 0.674, 22.689], [0.029, 7.442, 17.048], [7.463, 0.037, 14.639], [7.843, 4.176, 22.638], [3.807, 7.676, 18.601], [6.463, 0.674, 21.16], [7.874, 2.432, 20.677], [8.051, 9.279, 18.664], [0.102, 5.926, 20.876], [10.284, 4.172, 22.691], [6.647, 0.67, 18.972], [1.216, 0.674, 21.167], [9.131, 5.922, 22.263], [6.784, 2.39, 16.893], [4.37, 1.922, 17.759], [6.466, 7.674, 21.159], [1.052, 9.476, 16.995], [2.985, 5.805, 18.545], [4.277, 9.694, 17.254], [9.139, 0.517, 18.325], [2.625, 2.42, 20.686], [0.889, 4.292, 16.687], [5.347, 2.425, 20.872], [2.657, 2.61, 18.585], [3.086, 4.147, 17.1], [8.012, 4.925, 15.364], [9.82, 5.587, 16.711], [1.718, 10.398, 13.891], [3.282, 2.955, 14.495], [2.576, 6.313, 14.391], [9.725, 2.895, 17.49]]}, "structure_after_r2SCAN": {"cell_angstrom": [10.5, 10.5, 28.0], "elements": "O O O O O O O O Si O Si O O O Si O Si O O Si O Si O O Si Si Si O O O Si O O O Si O Si O O O Si O O O O O O O O Si Si Si Si O Si O O O O Si O O Si O Si O Si O O O Si Si Hf O O Hf Hf O O O O Hf O O O O O Hf O Hf O O O O Hf O O Hf O Hf O Hf O O O O O O Hf O O O O Hf Hf Hf O Hf O O Hf O O O Hf O Hf O O O Hf Hf O O Hf O Hf O O O Hf O Hf O Tl O Tl Tl Tl O", "tags": "001010101101101100101000000111100101010101101000101000101111001110101011212122221212212111121121211212122211222212112122112122122122112111121211111111", "positions_angstrom": [[5.346, 7.885, 5.626], [6.791, 5.822, 6.027], [8.426, 10.248, 10.356], [0.037, 2.566, 6.842], [6.069, 6.355, 11.941], [3.437, 4.273, 8.261], [8.578, 5.408, 12.18], [1.665, 0.792, 5.874], [3.636, 8.944, 11.226], [5.792, 0.225, 9.96], [1.586, 2.216, 6.636], [7.224, 4.981, 9.969], [0.063, 8.996, 10.904], [2.336, 8.826, 7.373], [7.322, 0.679, 9.651], [1.798, 3.218, 10.199], [7.77, 0.373, 6.475], [4.191, 5.452, 6.003], [6.399, 3.883, 12.206], [1.474, 7.513, 7.849], [5.479, 1.521, 12.14], [8.383, 5.905, 6.296], [7.542, 0.557, 8.071], [5.347, 9.317, 7.823], [9.937, 8.491, 6.086], [5.214, 8.133, 8.937], [2.143, 9.734, 6.012], [0.062, 3.682, 12.014], [4.902, 8.652, 12.174], [3.856, 8.313, 9.764], [9.79, 10.388, 11.196], [5.153, 6.782, 8.022], [8.458, 3.424, 8.162], [1.891, 1.876, 12.599], [2.932, 2.97, 9.076], [3.462, 0.052, 11.123], [5.375, 6.476, 6.425], [7.488, 8.427, 12.62], [8.534, 5.994, 7.922], [2.313, 8.221, 11.797], [9.028, 3.075, 6.664], [8.081, 2.162, 13.042], [9.852, 4.965, 9.903], [8.937, 9.77, 6.176], [0.466, 6.42, 11.749], [9.098, 7.178, 5.55], [3.725, 9.862, 5.571], [1.899, 6.135, 7.069], [7.424, 2.108, 10.465], [8.52, 4.809, 9.032], [6.296, 7.943, 11.692], [2.922, 4.879, 6.83], [5.168, 9.394, 6.194], [10.449, 7.977, 7.541], [8.709, 0.92, 13.886], [0.84, 8.941, 5.307], [6.41, 8.082, 10.05], [0.094, 1.237, 10.777], [9.522, 10.471, 12.802], [0.998, 2.468, 11.432], [6.382, 10.398, 5.761], [2.355, 1.893, 8.023], [1.02, 7.705, 10.929], [4.193, 2.318, 9.882], [6.871, 2.366, 11.99], [8.192, 1.866, 5.967], [4.678, 1.074, 10.784], [2.261, 3.598, 6.039], [1.468, 7.253, 9.447], [8.988, 4.465, 5.812], [10.039, 5.103, 11.508], [7.078, 5.182, 11.565], [3.828, 2.56, 21.957], [1.562, 2.344, 16.524], [2.539, 4.313, 22.327], [7.634, 8.686, 14.634], [1.163, 4.312, 20.857], [0.04, 9.562, 20.56], [7.82, 6.055, 20.366], [7.815, 9.557, 20.366], [1.768, 6.406, 16.628], [3.825, 9.56, 21.958], [6.276, 7.448, 15.277], [5.294, 6.061, 20.559], [4.979, 7.81, 22.378], [6.781, 4.111, 18.636], [2.566, 9.56, 20.374], [5.408, 7.948, 17.095], [9.424, 8.298, 15.254], [5.226, 4.012, 17.384], [9.805, 1.173, 15.035], [7.784, 7.809, 22.318], [1.598, 0.844, 18.651], [1.335, 4.443, 14.544], [1.162, 7.813, 20.859], [6.518, 8.02, 18.702], [2.534, 0.81, 22.329], [5.745, 0.751, 16.849], [1.393, 4.375, 18.66], [3.83, 6.06, 21.955], [1.323, 7.844, 18.697], [6.414, 4.312, 20.852], [9.267, 8.031, 18.182], [10.225, 7.813, 22.382], [4.981, 4.311, 22.38], [2.536, 7.813, 22.33], [4.077, 4.231, 18.984], [6.924, 9.521, 16.626], [9.073, 9.56, 21.95], [2.57, 6.064, 20.374], [0.043, 2.562, 20.561], [5.289, 9.562, 20.562], [4.933, 5.963, 17.079], [9.075, 2.561, 21.95], [0.148, 1.02, 16.863], [2.492, 9.4, 18.214], [4.976, 0.811, 22.382], [8.049, 2.557, 18.217], [7.783, 0.813, 22.315], [10.223, 0.811, 22.379], [0.039, 7.581, 16.813], [7.394, 0.186, 14.457], [7.786, 4.313, 22.328], [3.785, 7.81, 18.337], [6.406, 0.812, 20.85], [7.817, 2.569, 20.367], [8.015, 9.414, 18.374], [0.046, 6.063, 20.566], [10.228, 4.31, 22.381], [6.583, 0.795, 18.636], [1.16, 0.812, 20.857], [9.075, 6.059, 21.953], [6.758, 2.523, 16.579], [4.339, 2.034, 17.45], [6.409, 7.812, 20.849], [1.066, 9.616, 16.71], [2.986, 5.926, 18.266], [4.253, 9.809, 16.936], [9.097, 0.66, 18.098], [2.568, 2.558, 20.375], [0.849, 4.422, 16.405], [5.291, 2.562, 20.561], [2.64, 2.739, 18.29], [3.083, 4.267, 16.794], [7.866, 5.074, 15.239], [9.807, 5.747, 16.4], [1.648, 10.287, 13.872], [3.209, 2.947, 14.303], [2.861, 6.287, 14.316], [9.688, 3.042, 17.245]]}, "run_times": ["melt and quench of 2 cells with the learned potential PET-MAD, 64 runs (150 atoms): 1,851 to 4,333 s each on 4 vCPUs (AMD EPYC, Intel Xeon).", "r²SCAN relaxation, 127 runs (150 atoms): 107 to 1,980 s each on 16 vCPUs (AMD EPYC, Intel Xeon).", "HSE06 single point, 4 runs (150 atoms): 478 to 861 s each on 16 vCPUs (AMD EPYC, Intel Xeon)."]}